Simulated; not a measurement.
{"formula": "Re2TeSe2S", "space_group": "P-1", "property": "relaxed structure and formation energy", "method": {"name": "r²SCAN+rVV10", "program": "our DFT code", "known_error": "On layered crystals in our tests, it missed measured formation enthalpies by 0.08 eV per atom and volumes by 1.9% on average. Its competing phases and elements may have used any of our builds. Put on one zero, their energies agreed within 0.13 meV per atom in nine of ten, but about one magnetic run in fifty ended in another state."}, "notes": ["A learned potential took the relaxation's first steps, and DFT finished it. No distortion of lower symmetry was looked for, except any that an order of spins or orbitals brings, so the crystal may be unstable against one.", "The values with spin–orbit coupling rest on a further run, with no atom moved. All the others leave it out. In our tests on six compounds, our DFT code and VASP differed by 0.01 eV per atom on average in the coupling's effect on the formation energy.", "The hull is built from a list of measured and predicted phases of these elements, in the same method. Most of those were relaxed by a learned potential and then loosely by DFT, which in a few left the potential's cell as it was.", "In our tests the cohesive energies of 22 transition metals missed by 0.4 eV per atom on average, and a compound carries its elements' errors in proportion.", "A label such as Re1 counts that element's sites, in the structure's order.", "Our list of phases has no other structure of this formula, so none was compared.", "Without spin–orbit coupling, a narrow gap in r²SCAN+rVV10 of a compound of Sb, Te, Hg or Tl can be too wide as well as too narrow."], "structure": {"cell": {"a": 6.646, "b": 6.808, "c": 6.765, "alpha": 90.18, "beta": 103.54, "gamma": 118.37}, "sites": [["Re", "2i", 0.0105, 0.2053, 0.0039], ["Re", "2i", 0.4311, 0.1752, 0.0106], ["Te", "2i", 0.2827, 0.4027, 0.7529], ["Se", "2i", 0.2361, 0.8574, 0.7406], ["Se", "2i", 0.2433, 0.6239, 0.1856], ["S", "2i", 0.2239, 0.0927, 0.2615]], "relaxed_in": "r²SCAN+rVV10", "before_relaxation": {"source": "a calculated one from the Open Quantum Materials Database", "space_group": "P-1", "cell": {"a": 6.695, "b": 6.855, "c": 7.094, "alpha": 91.54, "beta": 104.11, "gamma": 118.31}, "sites": [["Re", "2i", 0.0109, 0.2056, 0.0041], ["Re", "2i", 0.4315, 0.1749, 0.0111], ["Te", "2i", 0.2764, 0.3939, 0.7624], ["Se", "2i", 0.2271, 0.847, 0.7483], ["Se", "2i", 0.2489, 0.6311, 0.1778], ["S", "2i", 0.2307, 0.1017, 0.2534]]}}, "values": {"formation_energy_eV_per_atom": -0.429, "energy_above_hull_meV_per_atom": 25, "cohesive_energy_eV_per_atom": 4.93, "band_gap_eV": 0.96, "gap_is_direct": false, "least_direct_gap_eV": 1.17, "density_g_per_cm3": 8.83, "volume_Å3_per_atom": 21.63, "magnetic_order": "none", "formation_energy_with_spin_orbit_eV_per_atom": -0.398, "band_gap_with_spin_orbit_eV": 0.91, "least_direct_gap_with_spin_orbit_eV": 1.11, "dimensions_of_bonding": 2, "is_polar": false, "nearest_neighbours_Å": {"Re–S": 2.33, "Re–Se": 2.43, "Re–Te": 2.66}, "neighbours": {"Re1": "2 S at 2.33 and 2.35 Å, 3 Se (1 at 2.55, 1 at 2.59 and 1 at 2.63 Å), 1 Te at 2.67 Å and 3 Re (1 at 2.73, 1 at 2.82 and 1 at 2.89 Å) [ReS₂Se₃Te octahedron, angles 77 to 109°]", "Re2": "1 S at 2.34 Å, 3 Se (1 at 2.43, 1 at 2.55 and 1 at 2.62 Å), 2 Te at 2.66 and 2.79 Å and 3 Re (1 at 2.82, 1 at 2.89 and 1 at 2.95 Å) [ReSSe₃Te₂ octahedron, angles 74 to 110°]", "Te": "3 Re (1 at 2.66, 1 at 2.67 and 1 at 2.79 Å) and 2 Se at 3.17 and 3.25 Å", "Se1": "3 Re (1 at 2.43 and 2 at 2.55 Å)", "Se2": "3 Re (1 at 2.59, 1 at 2.62 and 1 at 2.63 Å) and 1 Te at 3.17 Å", "S": "3 Re (1 at 2.33, 1 at 2.34 and 1 at 2.35 Å)"}, "lowest_mixture_of_other_formulas": [{"formula": "Re2Se3S", "space_group": "P-1", "share_of_atoms": 0.483, "formation_energy_eV_per_atom": -0.52, "structure_is_from": "OQMD"}, {"formula": "ReTeS", "space_group": "F-43m", "share_of_atoms": 0.259, "formation_energy_eV_per_atom": -0.448, "structure_is_from": "the Materials Project"}, {"formula": "Re6Te7Se8", "space_group": "Pbca", "share_of_atoms": 0.241, "formation_energy_eV_per_atom": -0.358, "structure_is_from": "the Materials Project"}, {"formula": "Re", "share_of_atoms": 0.017}], "energy_above_that_mixture_meV_per_atom": 25}, "notes_on_the_results": {"notes": ["Through its 1 Te, 3 Se and 2 S, Re1 shares edges with 6 Re. Through its 2 Te, 3 Se and 1 S, Re2 shares edges with 6 Re.", "The strongest bonds, judged by their lengths, form layers, and the shortest contact between those is Se–S at 3.62 Å.", "The formation energy is relative to hcp Re, trigonal Te, trigonal Se and orthorhombic S₈.", "No moments survive from a start with parallel spins.", "The band gap is indirect, from a point near k = (−0.28, 0.11, 0.05) to the zone-boundary point k = (0, 0.5, 0). The least direct gap lies at a point near k = (0.33, −0.2, 0). Here k is in the reciprocal axes of the conventional cell."]}, "run_times": {"relaxation_and_ground_state": ["The learned potential PET-MAD, first guess at the structure, which DFT may not use (12 atoms): 21 s on 4 vCPUs (AMD EPYC).", "Our DFT code, r²SCAN+rVV10 single point (12 atoms, 48 k-points, spin-polarised): 12 s on 16 vCPUs (Intel Xeon).", "Our DFT code, r²SCAN+rVV10 single point (12 atoms, 48 k-points): 22 s on 4 vCPUs (Intel Xeon).", "Our DFT code, r²SCAN+rVV10 relaxation, 3 runs (12 atoms): from 9 s (48 k-points, 2 steps) to 20 s (48 k-points, 9 steps) on 16 vCPUs (Intel Xeon), summing to 43 s.", "Our DFT code, r²SCAN+rVV10 single point with band energies, 3 runs (12 atoms, 120 k-points): from 14 s (bands at 260 k-points) to 26 s (bands at 81 k-points) on 16 vCPUs (Intel Xeon), summing to 58 s.", "Our DFT code, r²SCAN+rVV10+SOC single point with band energies (12 atoms, 48 k-points, bands at 15 k-points): 20 s on 16 vCPUs (Intel Xeon).", "Together these used 38 vCPU-minutes."]}}